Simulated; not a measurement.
{"formula": "KPrP4O12", "space_group": "P2_1", "property": "electric field gradients and quadrupole couplings", "method": {"name": "r²SCAN", "program": "our DFT code", "known_error": "In our tests on 74 crystals, 83 quadrupole couplings of various elements lay typically 10% from the measured ones, and within 25% four times in five, though small ones can be far off."}, "notes": ["The gradients are for atoms at rest. Vzz is the tensor's principal value of largest size. A coupling is the size of eQVzz/h, for the isotope's tabulated quadrupole moment Q (Stone, IAEA, INDC(NDS)-0833, 2021). A site's number counts its element's sites in the structure's order.", "Any hyperfine field from the 4f moments of Pr is left out.", "The remaining notes are on the crystal's structure and ground state.", "Pr is calculated as trivalent, with its 4f electrons held in the core, so their moment and levels are left out. Its PAW file is pslibrary's, regenerated with an added f projector that was set by agreement with VASP.", "Pr's filled 4f level can really lie above the anions' bands, and narrow the gap greatly.", "The gap in r²SCAN is usually too narrow, unless a real 4f level lies inside it."], "caution": "Some of these results are doubtful; see the notes after them.", "values": {"sites": {"K": {"Vzz_1e21_V_per_m2": 2.15, "asymmetry": 0.64, "Vzz_axis": "at 75° to its shortest bond (to O)", "isotope": "39K", "quadrupole_coupling_size_MHz": 3.13, "highest_NQR_line_MHz": 1.67}, "Pr": {"Vzz_1e21_V_per_m2": null}, "P1": {"Vzz_1e21_V_per_m2": -6.73, "asymmetry": 0.5}, "P2": {"Vzz_1e21_V_per_m2": -7.74, "asymmetry": 0.58}, "P3": {"Vzz_1e21_V_per_m2": -7.9, "asymmetry": 0.71}, "P4": {"Vzz_1e21_V_per_m2": -7.0, "asymmetry": 0.46}, "O1": {"Vzz_1e21_V_per_m2": 8.26, "asymmetry": 0.22, "isotope": "17O", "quadrupole_coupling_size_MHz": 5.11, "highest_NQR_line_MHz": 1.52}, "O2": {"Vzz_1e21_V_per_m2": 13.5, "asymmetry": 0.45, "isotope": "17O", "quadrupole_coupling_size_MHz": 8.33, "highest_NQR_line_MHz": 2.41}, "O3": {"Vzz_1e21_V_per_m2": 8.75, "asymmetry": 0.22, "isotope": "17O", "quadrupole_coupling_size_MHz": 5.42, "highest_NQR_line_MHz": 1.61}, "O4": {"Vzz_1e21_V_per_m2": 8.54, "asymmetry": 0.18, "isotope": "17O", "quadrupole_coupling_size_MHz": 5.29, "highest_NQR_line_MHz": 1.58}, "O5": {"Vzz_1e21_V_per_m2": 8.46, "asymmetry": 0.42, "isotope": "17O", "quadrupole_coupling_size_MHz": 5.24, "highest_NQR_line_MHz": 1.52}, "O6": {"Vzz_1e21_V_per_m2": 13.8, "asymmetry": 0.32, "isotope": "17O", "quadrupole_coupling_size_MHz": 8.56, "highest_NQR_line_MHz": 2.52}, "O7": {"Vzz_1e21_V_per_m2": 8.37, "asymmetry": 0.23, "isotope": "17O", "quadrupole_coupling_size_MHz": 5.18, "highest_NQR_line_MHz": 1.54}, "O8": {"Vzz_1e21_V_per_m2": 13.6, "asymmetry": 0.37, "isotope": "17O", "quadrupole_coupling_size_MHz": 8.43, "highest_NQR_line_MHz": 2.47}, "O9": {"Vzz_1e21_V_per_m2": 8.77, "asymmetry": 0.23, "isotope": "17O", "quadrupole_coupling_size_MHz": 5.43, "highest_NQR_line_MHz": 1.61}, "O10": {"Vzz_1e21_V_per_m2": 8.75, "asymmetry": 0.25, "isotope": "17O", "quadrupole_coupling_size_MHz": 5.41, "highest_NQR_line_MHz": 1.6}, "O11": {"Vzz_1e21_V_per_m2": 8.21, "asymmetry": 0.12, "isotope": "17O", "quadrupole_coupling_size_MHz": 5.08, "highest_NQR_line_MHz": 1.52}, "O12": {"Vzz_1e21_V_per_m2": 14.4, "asymmetry": 0.32, "isotope": "17O", "quadrupole_coupling_size_MHz": 8.93, "highest_NQR_line_MHz": 2.63}}}, "structure": {"cell": {"a": 7.317, "b": 8.514, "c": 8.06, "beta": 92.02}, "sites": [["K", "2a", 0.2301, -0.0111, 0.2797], ["Pr", "2a", 0.2654, 0.3043, 0.7573], ["P", "2a", 0.0664, 0.9275, 0.9001], ["P", "2a", 0.1223, 0.5577, 0.3965], ["P", "2a", 0.3972, 0.7268, 0.8946], ["P", "2a", 0.4983, 0.9521, 0.6196], ["O", "2a", 0.039, 0.7113, 0.3495], ["O", "2a", 0.0442, 0.423, 0.2742], ["O", "2a", 0.0621, 0.3956, 0.9646], ["O", "2a", 0.1097, 0.5, 0.5697], ["O", "2a", 0.1848, 0.0681, 0.9253], ["O", "2a", 0.1869, 0.7737, 0.8698], ["O", "2a", 0.3304, 0.0512, 0.612], ["O", "2a", 0.3312, 0.5653, 0.3456], ["O", "2a", 0.417, 0.5674, 0.822], ["O", "2a", 0.4592, 0.7567, 0.0699], ["O", "2a", 0.4707, 0.3505, 0.5273], ["O", "2a", 0.4916, 0.3501, 0.2145]], "relaxed_in": "r²SCAN", "starting_structure": "a measured one from the Crystallography Open Database"}, "ground_state": {"method": "r²SCAN", "program": "our DFT code", "energy_above_hull_meV_per_atom": 0, "magnetic_order_without_4f_moments": "none"}, "notes_on_the_results": {"notes": ["In 10²¹ V/m², Vzz comes out as +4.66 (asymmetry 0.99) at Pr. That isn't given as a value, since the 4f electrons are frozen as a round shell, which leaves out their own gradient.", "Where the asymmetry is near 1, Vzz's sign and axis say little."]}, "run_times": {"this_property": ["Our DFT code, r²SCAN single point with electric field gradients (36 atoms, 90 k-points): 32 s on 16 vCPUs (AMD EPYC)."]}}